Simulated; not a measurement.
{"formula": "Y6Mg5Ge", "space_group": "Cmmm", "property": "relaxed structure and formation energy", "method": {"name": "r²SCAN", "program": "dft", "known_error": "On alloys and other crystals with few anions or none in our tests, it missed measured formation enthalpies by 0.05 eV per atom and volumes by 1.5% on average. Its competing phases and elements may have used any of our builds. Put on one zero, their energies agreed within 0.13 meV per atom in nine of ten, but about one magnetic run in fifty ended in another state."}, "notes": ["A learned potential took the relaxation's first steps, and DFT finished it. No distortion of lower symmetry was looked for, except any that an order of spins or orbitals brings, so the crystal may be unstable against one.", "The hull is built from a list of measured and predicted phases of these elements, in the same method. Most of those were relaxed by a learned potential and then loosely by DFT, which in a few left the potential's cell as it was.", "In our tests the cohesive energies of 22 transition metals missed by 0.4 eV per atom on average, and a compound carries its elements' errors in proportion.", "The states at the Fermi level are averaged over about 0.1 eV.", "A label such as Y1 counts that element's sites, in the structure's order.", "The formation energy is relative to hcp Y (ferromagnetic in r²SCAN, unlike the real metal; the moments lower that metal by about 40 meV per Y atom), hcp Mg and diamond Ge.", "Our list of phases has no other structure of this formula, so none was compared."], "values": {"formation_energy_eV_per_atom": -0.232, "energy_above_hull_meV_per_atom": 61, "cohesive_energy_eV_per_atom": 3.33, "band_gap_eV": 0.0, "states_at_fermi_level_per_eV_per_atom": 0.87, "unenhanced_sommerfeld_coefficient_mJ_per_K2_per_mol_of_atoms": 2.05, "density_g_per_cm3": 3.81, "volume_Å3_per_atom": 26.42, "magnetic_order": "none", "dimensions_of_bonding": 3, "is_polar": false, "nearest_neighbours_Å": {"Y–Ge": 3.12, "Y–Mg": 3.18}, "neighbours": {"Y1": "2 Ge at 3.19 Å, 6 Mg (2 at 3.30 and 4 at 3.34 Å) and 5 Y (1 at 3.53 and 4 at 3.68 Å)", "Y2": "1 Ge at 3.12 Å, 7 Mg at 3.18 to 3.35 Å and 3 Y (1 at 3.62 and 2 at 3.68 Å)", "Mg1": "8 Y (4 at 3.18 and 4 at 3.30 Å)", "Mg2": "8 Y (4 at 3.28, 2 at 3.34 and 2 at 3.35 Å) and 6 Mg (2 at 3.71, 2 at 3.72 and 2 at 3.79 Å)", "Mg3": "8 Y (2 at 3.19, 4 at 3.23 and 2 at 3.34 Å) and 2 Mg at 3.54 Å", "Ge": "8 Y (4 at 3.12 and 4 at 3.19 Å) [cube]"}, "shortest_distances_of_other_pairs_Å": {"Mg–Ge": 3.72}, "lowest_mixture_of_other_formulas": [{"formula": "YMg", "space_group": "Pm-3m", "share_of_atoms": 0.611, "formation_energy_eV_per_atom": -0.112, "structure_is_from": "the Materials Project"}, {"formula": "Y5Ge3", "space_group": "P6_3/mcm", "share_of_atoms": 0.222, "formation_energy_eV_per_atom": -0.927, "structure_is_from": "the Materials Project"}, {"formula": "YMg2", "space_group": "P6_3/mmc", "share_of_atoms": 0.167, "formation_energy_eV_per_atom": -0.108, "structure_is_from": "the Materials Project"}], "energy_above_that_mixture_meV_per_atom": 61}, "structure": {"cell": {"a": 5.319, "b": 16.011, "c": 7.445}, "sites": [["Y", "4k", 0, 0, 0.2628], ["Y", "8n", 0, 0.341, 0.2569], ["Mg", "2b", 0.5, 0, 0], ["Mg", "4i", 0, 0.169, 0], ["Mg", "4j", 0, 0.1771, 0.5], ["Ge", "2c", 0.5, 0, 0.5]], "relaxed_in": "r²SCAN", "before_relaxation": {"source": "a guess, made by putting other elements into a known structure and scaling its cell", "space_group": "Cmmm", "cell": {"a": 5.316, "b": 15.984, "c": 7.449}, "sites": [["Y", "4k", 0, 0, 0.2516], ["Y", "8n", 0, 0.334, 0.2487], ["Mg", "2b", 0.5, 0, 0], ["Mg", "4i", 0, 0.1665, 0], ["Mg", "4j", 0, 0.1728, 0.5], ["Ge", "2c", 0.5, 0, 0.5]]}}, "notes_on_the_results": {"notes": ["No lower state came from starting with parallel or opposed spins."]}, "run_times": {"relaxation_and_ground_state": ["The learned potential PET-MAD, first guess at the structure, which DFT may not use (12 atoms): 18 s on 4 vCPUs (AMD EPYC).", "r²SCAN single point, 12 runs (12 atoms): from 23 s (120 k-points, light settings) to 97 s (120 k-points, spin-polarised, light settings) on 4 vCPUs (Intel Xeon), summing to 9.8 min.", "r²SCAN single point, 5 runs: from 15 s (12 atoms, 320 k-points) to 32 s (24 atoms, 80 k-points, spin-polarised, light settings) on 16 vCPUs (Intel Xeon), summing to 2.1 min.", "r²SCAN relaxation (12 atoms, 144 k-points, 4 steps): 12 s on 16 vCPUs (Intel Xeon).", "r²SCAN single point with band energies (12 atoms, 144 k-points, bands at 134 k-points): 19 s on 16 vCPUs (Intel Xeon).", "Together these used 82 vCPU-minutes."]}}